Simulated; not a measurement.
{"formula": "Ti2In5", "space_group": "P4/mbm", "property": "optical response and colour of a metal", "method": {"name": "r²SCAN", "program": "dft", "known_error": "In our tests on 21 metals, its reflectance near 633 nm missed the measured one by 4 percentage points in the median, but by 19 to 28 in copper, TiN and AuAl₂, and in an earlier test by 38 in VN."}, "notes": ["The spectrum is that of independent particles, without local fields or spin–orbit coupling. The free electrons' damping isn't calculated, but taken as 0.1 eV. The transitions between bands are smeared by 0.1 eV, and their lifetimes, which would smooth peaks and dips, are left out.", "A reflectance is a flat surface's at normal incidence, and the colour is that of its mirror reflection in daylight. They and ε are means over polarisations. The film is free-standing and has that mean ε, and the sunlight is AM1.5G. The sphere is far smaller than the wavelength, and a value for a range is a mean over photon energy.", "These are the figures of the magnetic order that is given, and can change much with that order. The plasma energy and colour can be far off if the moments are false.", "The lowest plasmon is taken as the first energy at which ε₁ rises through zero with an ε₂ under 2, or under 5 if that zero is sharp. The strongest peak of energy loss can lie far higher. Over 8 eV ε₁ often grazes zero, so the plasmon can be many eV wide, and another zero could have counted. Its energy hasn't been tested against measurement.", "The remaining notes are on the crystal's structure and ground state.", "r²SCAN can give a metal moments that are too large, or that the real one lacks, and can choose the wrong order."], "structure": {"cell": {"a": 10.026, "c": 3.004}, "sites": [["Ti", "4g", 0.1798, 0.6798, 0], ["In", "2c", 0, 0.5, 0.5], ["In", "8j", 0.064, 0.207, 0.5]], "relaxed_in": "r²SCAN", "starting_structure": "a measured one from the Crystallography Open Database"}, "values": {"unscreened_plasma_energy_of_free_electrons_eV": 2.42, "least_unscreened_plasma_energy_over_polarisations_eV": 1.87, "polarisation_of_plasmon_and_onset": "along c", "lowest_plasmon_eV": 13.05, "interband_onset_eV": null, "reflectance_percent": {"450 nm": 51, "550 nm": 53, "633 nm": 56, "650 nm": 57}, "permittivity_at_633_nm": {"ε1": 1.8, "ε2": 24}, "interband_ε2": {"0.5 eV": 41, "0.75 eV": 39, "1 eV": 42, "1.25 eV": 37, "1.5 eV": 29, "2 eV": 24, "3 eV": 18, "5 eV": 8.1}, "colour_CIELAB": {"L*": 78, "a*": 1, "b*": 2, "C*": 2}, "sunlight_absorbed_by_an_opaque_piece_percent": 43, "daylight_through_a_10_nm_film_percent": 20, "width_of_hyperbolic_range_eV": 0.0, "absorption_of_a_small_sphere_in_water_um2_per_um3": {"400 to 700 nm": 12, "700 to 1350 nm": 4.2}, "mean_interband_ε2_from_800_to_2500_nm": 38}, "ground_state": {"method": "r²SCAN", "program": "dft", "energy_above_hull_meV_per_atom": 0, "magnetic_order": "antiferromagnetic"}, "notes_on_the_results": {"notes": ["The DFT code found the electrons' ground state again for the spectrum, with its own PAW datasets, at the structure that an earlier build had relaxed. The spectrum's ε₁ includes, at each photon energy, the part from the empty bands above those that are summed, and from the atoms' cores where their datasets allow that.", "The free electrons' plasma energy is 2.42 eV (1.9 across c and 3.3 along c). The plasmon is given for light polarised along c, where the crystal conducts best. That polarisation's ε₁ first rises through zero at 0.98 eV, but with an ε₂ of 23 that is too damped to count as a plasmon. The lowest zero that is sharp, or has little loss, is the plasmon at 13.05 eV.", "For light polarised along c, the ε₂ of the transitions between bands is already over 1 at 0.3 eV, the lowest energy that is looked at, so no onset is given. A clear window, in which it stays under 1 just above the plasmon, is looked for only where the plasmon lies under 5 eV.", "At 633 nm, by axis, ε is −0.75 + 24i across c and 6.9 + 24i along c. Depending on the polarisation, it reflects 57% across c and 53% along c, a contrast of 4 points.", "The absorption of a small sphere of it in water has no strong, clear peak between 0.5 and 5 eV, but rises to 46 μm² per μm³ by 5 eV. The sphere's plasmon needs ε₁ near −3.5 and a small ε₂.", "From 2.39 eV to 3.32 eV, ε₁ is negative for one polarisation and positive for another, and that is the widest of several such stretches. But to count as hyperbolic it has to be larger in size than ε₂ in both, and no such range is 0.05 eV wide. Within that stretch it comes nearest at 2.64 eV, where ε is −2.1 + 19i across c and 7.6 + 17i along c."]}, "run_times": {"this_property": ["r²SCAN single point with independent-particle optics (14 atoms, 288 k-points, 108 empty bands, k·p interpolation between 144 of the k-points, spin-polarised): 85 s on 16 vCPUs (Intel Xeon)."]}}